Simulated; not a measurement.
{"formula": "CuCr(NH3)4O4", "space_group": "C2/c", "property": "band gap", "method": {"name": "HSE06, without phonons or spin–orbit coupling", "program": "dft", "known_error": "In our tests on nine magnetic oxides of copper, HSE06's gap was always wider than the measured one, by 1.4 eV on average."}, "notes": ["Whether the gap is direct is judged in the zone of the magnetic cell, which is twice as large as the crystal's primitive cell and folds its bands.", "Excitations within a partly filled d shell can absorb light far below this gap.", "The remaining notes are on the crystal's structure and ground state.", "r²SCAN binds monovalent Cu in oxides too weakly against divalent Cu and the metal, by about 0.1 eV for each Cu atom in our test against measurement. So it makes Cu₂O unstable against CuO and Cu, though the real one is stable.", "r²SCAN+rVV10 can choose the wrong magnetic order, or give one to a crystal that really has none."], "values": {"band_gap_eV": 3.37, "gap_type": "indirect", "least_direct_gap_eV": 3.42, "sizes_of_the_largest_moments_within_atomic_spheres_μB": {"Cu": 0.71}}, "structure": {"cell": {"a": 10.206, "b": 10.205, "c": 7.365, "beta": 109.56}, "sites": [["Cu", "4e", 0, 0.1907, 0.25], ["Cr", "4e", 0, 0.7011, 0.25], ["O", "8f", 0.0489, 0.2061, 0.6017], ["O", "8f", 0.1305, 0.3919, 0.8776], ["N", "8f", 0.1435, 0.3292, 0.2711], ["N", "8f", 0.1436, 0.0505, 0.2727], ["H", "8f", 0.1004, 0.0326, 0.6979], ["H", "8f", 0.1245, 0.4162, 0.3266], ["H", "8f", 0.1404, 0.3496, 0.133], ["H", "8f", 0.1937, 0.0189, 0.4097], ["H", "8f", 0.2198, 0.0814, 0.2204], ["H", "8f", 0.2442, 0.3031, 0.3437]], "relaxed_in": "r²SCAN+rVV10", "starting_structure": "a calculated one from the Open Quantum Materials Database"}, "ground_state": {"method": "r²SCAN+rVV10", "program": "dft", "energy_above_hull_meV_per_atom": 70, "band_gap_eV": 1.79, "magnetic_order": "antiferromagnetic"}, "run_times": {"this_property": ["HSE06 single point with band energies (88 atoms, 12 k-points, bands at 8 k-points, spin-polarised): 1.8 min on 32 vCPUs (Intel Xeon)."]}}